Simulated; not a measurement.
{"formula": "MoRhIr4", "space_group": "Cmmm", "property": "plasma frequency and Fermi velocity", "method": {"name": "r²SCAN", "program": "The DFT code and BoltzTraP2 26.3.1", "known_error": "In our tests on 28 metals, its plasma frequencies missed the measured ones by 13% in the median and were mostly too high, most of all in the magnets Fe and FeSn, at 1.7 and 2.6 times the measured."}, "notes": ["BoltzTraP2 interpolated the bands from 968 irreducible k-points. The sums over the Fermi surface are at 300 K, without spin–orbit coupling. The plasma frequency is Drude's, unscreened. All electrons are taken to have one mean free path λ, which isn't calculated. Correlations that make electrons heavier are left out."], "values": {"plasma_frequency_eV": 5.91, "rms_fermi_velocity_1e5_m_per_s": 5.36, "resistivity_times_mean_free_path_1e-16_ohm_m2": 8.29, "lowest_plasma_frequency_eV": 4.59, "highest_plasma_frequency_eV": 7.07, "resistivity_times_mean_free_path_along_best_axis_1e-16_ohm_m2": 6.06, "resistivity_times_mean_free_path_along_worst_axis_1e-16_ohm_m2": 12.7}, "structure": {"cell": {"a": 3.849, "b": 11.508, "c": 3.869}, "sites": [["Mo", "2a", 0, 0, 0], ["Rh", "2c", 0.5, 0, 0.5], ["Ir", "4i", 0, 0.3398, 0], ["Ir", "4j", 0, 0.1671, 0.5]], "relaxed_in": "r²SCAN", "starting_structure": "a calculated one from the Alexandria database"}, "ground_state": {"method": "r²SCAN", "program": "dft", "energy_above_hull_meV_per_atom": 41, "magnetic_order": "none"}, "notes_on_the_results": {"notes": ["The plasma frequency is 7.07 eV along c, 5.80 along a and 4.59 along b, with a root mean square of 5.91. On their own k-mesh, these sums have 0.66 states per eV and atom at the Fermi level.", "The resistivity times λ is 6.06 × 10⁻¹⁶ Ω m² along c, 8.47 along a and 12.7 along b, with a harmonic mean of 8.29."]}, "run_times": {"this_property": ["r²SCAN single point with band energies, 3 runs (6 atoms, 540 k-points): from 14 s (bands at 156 k-points) to 16 s (bands at 320 k-points) on 4 vCPUs (AMD EPYC), summing to 44 s.", "r²SCAN single point with band energies, 2 runs (6 atoms, 540 k-points): 6 s (bands at 375 k-points) and 11 s (bands at 968 k-points) on 16 vCPUs (Intel Xeon).", "BoltzTraP2, band interpolation and Boltzmann transport, 3 runs (6 atoms, 8 bands): from 8 s (156 irreducible k-points) to 16 s (968 irreducible k-points) on 4 vCPUs (Intel Xeon), summing to 33 s.", "Together these used 9.7 vCPU-minutes."]}}